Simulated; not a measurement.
{"formula": "RuS", "space_group": "P4/nmm", "property": "plasma frequency and Fermi velocity", "method": {"name": "r²SCAN+rVV10", "program": "The DFT code and BoltzTraP2 26.3.1", "known_error": "In our tests on 28 metals, its plasma frequencies missed the measured ones by 13% in the median and were mostly too high, most of all in the magnets Fe and FeSn, at 1.7 and 2.6 times the measured."}, "notes": ["BoltzTraP2 interpolated the bands from 264 irreducible k-points. The sums over the Fermi surface are at 300 K, without spin–orbit coupling. The plasma frequency is Drude's, unscreened. All electrons are taken to have one mean free path λ, which isn't calculated. Correlations that make electrons heavier are left out."], "structure": {"origin_choice": 2, "cell": {"a": 3.868, "c": 4.793}, "sites": [["Ru", "2a", 0.75, 0.25, 0], ["S", "2c", 0.25, 0.25, 0.2554]], "relaxed_in": "r²SCAN+rVV10", "starting_structure": "a calculated one from the Alexandria database"}, "values": {"plasma_frequency_eV": 3.66, "rms_fermi_velocity_1e5_m_per_s": 5.65, "resistivity_times_mean_free_path_1e-16_ohm_m2": 21.1, "lowest_plasma_frequency_eV": 1.71, "highest_plasma_frequency_eV": 4.32, "resistivity_times_mean_free_path_along_best_axis_1e-16_ohm_m2": 15.2, "resistivity_times_mean_free_path_along_worst_axis_1e-16_ohm_m2": 97.2}, "ground_state": {"method": "r²SCAN+rVV10", "program": "dft", "energy_above_hull_meV_per_atom": 147, "magnetic_order": "none"}, "notes_on_the_results": {"notes": ["The plasma frequency is 4.32 eV in the ab plane and 1.71 along c, with a root mean square of 3.66. On their own k-mesh, these sums have 0.29 states per eV and atom at the Fermi level.", "The resistivity times λ is 15.2 × 10⁻¹⁶ Ω m² in the ab plane and 97.2 along c, with a harmonic mean of 21.1."]}, "run_times": {"this_property": ["r²SCAN+rVV10 single point with band energies, 3 runs (4 atoms, 588 k-points): from 7 s (bands at 105 k-points) to 9 s (bands at 320 k-points) on 4 vCPUs (AMD EPYC), summing to 24 s.", "BoltzTraP2, band interpolation and Boltzmann transport, 2 runs (4 atoms, 6 bands): 6 s (264 irreducible k-points) and 7 s (105 irreducible k-points) on 4 vCPUs.", "Together these used 2.5 vCPU-minutes."]}}